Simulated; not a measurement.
{"formula": "In2S3", "space_group": "I4_1md", "property": "Seebeck coefficient against doping and temperature", "of": {"carriers": "electrons"}, "method": {"name": "Boltzmann equation at a constant relaxation time, on HSE06's bands with spin–orbit coupling, as our own script fitted them to its levels and r²SCAN's", "program": "The DFT code and BoltzTraP2 26.3.1", "known_error": "In our only tests with gaps over 1 eV in r²SCAN, on three oxides and TiCoSb, whose gaps reach 2.2 eV, it fell short of all 14 measured coefficients, typically by a third."}, "notes": ["BoltzTraP2 interpolated the bands from 69 k-points that symmetry leaves distinct, and misses further points near the edges by about 1 meV.", "Each mass is that of one parabolic band with as many electrons and the same conductivity or Seebeck coefficient.", "The values without an axis are for grains of all orientations side by side.", "While one sign of carrier conducts, the coefficient depends on how the relaxation time changes with energy, and not on its length. The second set of values has scattering in proportion to the density of states, which in doped crystals missed measurements by more, nearly always falling short, and sometimes had the wrong sign.", "The highest power factor is sought among the dopings of 10¹⁷ to 10²¹ per cm³ that give the coefficient the carriers' own sign, and leave the Fermi level within 0.5 eV of the gap.", "Doping only moves the Fermi level in the static crystal's bands, which is crude at 10²¹ per cm³. Phonon drag and polarons are left out, and whether the crystal can be so doped or so heated isn't calculated.", "The remaining notes are on the crystal's structure and ground state.", "The gap in r²SCAN+rVV10 is typically 20 to 30% too narrow, by our tests."], "caution": "Some of these results are doubtful; see the notes after them.", "structure": {"cell": {"a": 7.224, "c": 11.431}, "sites": [["In", "8b", 0, 0.2365, 0], ["S", "4a", 0, 0, 0.621], ["S", "8b", 0, 0.2473, 0.216]], "relaxed_in": "r²SCAN+rVV10", "starting_structure": "a calculated one from the Alexandria database"}, "values": {"net_doping_per_cm3": [1e+18, 1e+19, 1e+20, 1e+21], "seebeck_coefficient_microvolt_per_K": {"300 K": [-340, -158, -44, null], "600 K": [-431, -239, -86, null], "900 K": [-487, -292, -122, null]}, "seebeck_coefficient_with_scattering_by_density_of_states_microvolt_per_K": {"300 K": [-289, -116, -21, null], "600 K": [-378, -188, -46, null], "900 K": [-429, -236, -72, null]}, "seebeck_coefficient_by_axis_microvolt_per_K": {"a": {"300 K": [-340, -158, -45, null], "600 K": [-432, -239, -86, null], "900 K": [-487, -292, -123, null]}, "c": {"300 K": [-340, -157, -44, null], "600 K": [-431, -239, -85, null], "900 K": [-486, -291, -121, null]}}, "conductivity_over_relaxation_time_1e18_per_ohm_m_s": {"300 K": [0.09, 0.88, 7.5, null], "600 K": [0.084, 0.83, 7.3, null], "900 K": [0.079, 0.78, 7.0, null]}, "conductivity_over_relaxation_time_by_axis_1e18_per_ohm_m_s": {"a": {"300 K": [0.09, 0.88, 7.6, null], "600 K": [0.085, 0.84, 7.4, null], "900 K": [0.08, 0.79, 7.1, null]}, "c": {"300 K": [0.089, 0.87, 7.4, null], "600 K": [0.083, 0.82, 7.2, null], "900 K": [0.078, 0.77, 6.9, null]}}, "fermi_level_above_the_conduction_band_bottom_eV": {"300 K": [-0.04, 0.04, 0.23, null], "600 K": [-0.13, 0.0, 0.22, null], "900 K": [-0.25, -0.06, 0.2, null]}, "conductivity_mass_in_electron_masses": {"300 K": [0.31, 0.32, 0.37, null], "600 K": [0.33, 0.34, 0.38, null], "900 K": [0.36, 0.36, 0.4, null]}, "seebeck_mass_in_electron_masses": {"300 K": [0.3, 0.3, 0.32, null], "600 K": [0.31, 0.31, 0.33, null], "900 K": [0.32, 0.32, 0.33, null]}, "highest_power_factor_over_relaxation_time_1e10_W_per_m_K2_s": {"300 K": 2.2, "600 K": 6.0, "900 K": 11}, "doping_at_that_power_factor_per_cm3": {"300 K": 1e+19, "600 K": 4e+19, "900 K": 7e+19}, "seebeck_coefficient_at_that_power_factor_microvolt_per_K": {"300 K": -132, "600 K": -136, "900 K": -141}, "gap_of_these_bands_eV": 2.86}, "ground_state": {"method": "r²SCAN+rVV10", "program": "dft", "energy_above_hull_meV_per_atom": 108, "magnetic_order": "none"}, "notes_on_the_results": {"notes": ["The bands are r²SCAN's, corrected by a fit to HSE06's own levels at 42 k-points. Near the edges the fit misses a point that is left out of it by about 3 meV, on average.", "The bands have a gap of 2.86 eV, against a gap of 2.29 eV in r²SCAN with spin–orbit coupling.", "Within 0.3 eV of their bottom, the conduction bands have minima at Γ (one valley).", "A null Seebeck coefficient at one doping is where the Fermi level would lie over 0.5 eV beyond the gap, which wasn't calculated.", "The remaining notes are on the crystal's structure and ground state.", "The crystal lies 108 meV per atom above another structure of this formula, a measured one (COD 4000813) in space group I4_1/amd."]}, "run_times": {"this_property": ["r²SCAN single point, 2 runs (10 atoms): 7 s (32 k-points) and 9 s (5×5×5 k-mesh) on 4 vCPUs (AMD EPYC).", "r²SCAN single point with band energies, 2 runs (10 atoms, 32 k-points): 7 s (bands at 3 k-points) and 18 s (bands at 42 k-points) on 4 vCPUs (AMD EPYC).", "r²SCAN+SOC single point with band energies, 3 runs (10 atoms, 32 k-points): from 9 s (bands at 18 k-points) to 48 s (bands at 54 k-points) on 16 vCPUs (Intel Xeon), summing to 77 s.", "r²SCAN+SOC single point with band energies (10 atoms, 32 k-points, bands at 5 k-points): 18 s on 4 vCPUs (Intel Xeon).", "Gaussian-process model of a hybrid's correction to the bands, 3 runs: 1 to 2 s each on 4 vCPUs (AMD EPYC), summing to 5 s.", "HSE06+SOC single point with band energies, 2 runs (10 atoms, 16 k-points, light settings): 3.0 min (bands at 16 k-points) and 4.2 min (bands at 21 k-points) on 16 vCPUs (Intel Xeon).", "BoltzTraP2, band interpolation and Boltzmann transport (10 atoms, 18 bands, 69 irreducible k-points): 4 s on 4 vCPUs (AMD EPYC).", "BoltzTraP2, band interpolation and search for valleys (10 atoms, 18 bands, 69 irreducible k-points): 2 s on 4 vCPUs (AMD EPYC).", "Together these used 2.3 vCPU-hours."]}}